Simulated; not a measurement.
{"formula": "Ge(SO4)2", "space_group": "C2/c", "property": "Seebeck coefficient against doping and temperature", "of": {"carriers": "electrons"}, "method": {"name": "Boltzmann equation at a constant relaxation time, on r²SCAN's bands with spin–orbit coupling and without rVV10", "program": "The DFT code and BoltzTraP2 26.3.1", "known_error": "In our only tests with gaps over 1 eV in r²SCAN, on three oxides and TiCoSb, whose gaps reach 2.2 eV, it fell short of all 14 measured coefficients, typically by a third."}, "notes": ["BoltzTraP2 interpolated the bands from 195 k-points that symmetry leaves distinct, and misses further points near the edges by about 2 meV.", "Each mass is that of one parabolic band with as many electrons and the same conductivity or Seebeck coefficient.", "The values without an axis are for grains of all orientations side by side. In so low a symmetry the axes are the conductivity's principal ones, which are found anew at each doping and temperature.", "While one sign of carrier conducts, the coefficient depends on how the relaxation time changes with energy, and not on its length. The second set of values has scattering in proportion to the density of states, which in doped crystals missed measurements by more, nearly always falling short, and sometimes had the wrong sign.", "The highest power factor is sought among the dopings of 10¹⁷ to 10²¹ per cm³ that give the coefficient the carriers' own sign, and leave the Fermi level within 0.5 eV of the gap.", "Doping only moves the Fermi level in the static crystal's bands, which is crude at 10²¹ per cm³. Phonon drag and polarons are left out, and whether the crystal can be so doped or so heated isn't calculated.", "The remaining notes are on the crystal's structure and ground state.", "The gap in r²SCAN+rVV10 is typically 20 to 30% too narrow, by our tests."], "values": {"net_doping_per_cm3": [1e+18, 1e+19, 1e+20, 1e+21], "seebeck_coefficient_microvolt_per_K": {"300 K": [-509, -313, -139, -49], "600 K": [-613, -416, -228, -91], "900 K": [-677, -480, -286, -122]}, "seebeck_coefficient_with_scattering_by_density_of_states_microvolt_per_K": {"300 K": [-449, -256, -89, -9], "600 K": [-541, -344, -157, -38], "900 K": [-602, -404, -213, -77]}, "seebeck_coefficient_by_axis_microvolt_per_K": {"best conducting": {"300 K": [-514, -318, -144, -58], "600 K": [-625, -428, -241, -107], "900 K": [-695, -498, -305, -140]}, "second": {"300 K": [-506, -310, -135, -36], "600 K": [-601, -403, -214, -56], "900 K": [-649, -451, -256, -73]}, "third": {"300 K": [-495, -299, -121, 5], "600 K": [-574, -376, -184, -12], "900 K": [-616, -418, -221, -34]}}, "conductivity_over_relaxation_time_1e18_per_ohm_m_s": {"300 K": [0.028, 0.28, 2.7, 20], "600 K": [0.025, 0.25, 2.4, 19], "900 K": [0.022, 0.22, 2.1, 18]}, "conductivity_over_relaxation_time_by_axis_1e18_per_ohm_m_s": {"best conducting": {"300 K": [0.05, 0.5, 4.9, 42], "600 K": [0.047, 0.47, 4.6, 42], "900 K": [0.044, 0.44, 4.4, 41]}, "second": {"300 K": [0.023, 0.23, 2.2, 14], "600 K": [0.02, 0.2, 1.9, 12], "900 K": [0.016, 0.16, 1.5, 10]}, "third": {"300 K": [0.011, 0.11, 0.99, 3.4], "600 K": [0.0083, 0.082, 0.74, 3.0], "900 K": [0.0058, 0.057, 0.52, 2.5]}}, "fermi_level_above_the_conduction_band_bottom_eV": {"300 K": [-0.09, -0.02, 0.06, 0.24], "600 K": [-0.24, -0.12, 0.02, 0.23], "900 K": [-0.41, -0.23, -0.05, 0.2]}, "conductivity_mass_in_electron_masses": {"300 K": [1.0, 1.0, 1.1, 1.4], "600 K": [1.1, 1.1, 1.2, 1.5], "900 K": [1.3, 1.3, 1.3, 1.6]}, "seebeck_mass_in_electron_masses": {"300 K": [1.1, 1.1, 1.2, 1.7], "600 K": [1.3, 1.3, 1.3, 1.6], "900 K": [1.4, 1.4, 1.4, 1.5]}, "highest_power_factor_over_relaxation_time_1e10_W_per_m_K2_s": {"300 K": 5.2, "600 K": 16, "900 K": 27}, "doping_at_that_power_factor_per_cm3": {"300 K": 1e+20, "600 K": 6e+20, "900 K": 7e+20}, "seebeck_coefficient_at_that_power_factor_microvolt_per_K": {"300 K": -120, "600 K": -116, "900 K": -146}, "gap_of_these_bands_eV": 4.82}, "structure": {"cell": {"a": 12.419, "b": 6.694, "c": 8.568, "beta": 127.56}, "sites": [["Ge", "4e", 0, 0.0124, 0.25], ["S", "8f", 0.0892, 0.2385, 0.5446], ["O", "8f", 0.0532, 0.2194, 0.1474], ["O", "8f", 0.0869, 0.1871, 0.7147], ["O", "8f", 0.1536, 0.0632, 0.511], ["O", "8f", 0.1535, 0.4249, 0.5804]], "relaxed_in": "r²SCAN+rVV10", "starting_structure": "a calculated one from the Alexandria database"}, "ground_state": {"method": "r²SCAN+rVV10", "program": "dft", "energy_above_hull_meV_per_atom": 67, "magnetic_order": "none"}, "notes_on_the_results": {"notes": ["The bands have a gap of 4.82 eV, against a gap of 4.82 eV without spin–orbit coupling.", "Within 0.3 eV of their bottom, the conduction bands have minima at Γ (one valley).", "The remaining notes are on the crystal's structure and ground state.", "The crystal lies 67 meV per atom above another structure of this formula, one from our own calculations in space group P-3, whose strongest bonds, judged by their lengths, form layers."]}, "run_times": {"this_property": ["r²SCAN single point (22 atoms, 36 k-points): 13 s on 4 vCPUs (AMD EPYC).", "r²SCAN single point (22 atoms, 144 k-points): 11 s on 16 vCPUs (AMD EPYC).", "r²SCAN single point with band energies, 2 runs (22 atoms, 36 k-points): 7 s (bands at 34 k-points) and 12 s (bands at 76 k-points) on 16 vCPUs (AMD EPYC).", "r²SCAN single point with band energies (22 atoms, 36 k-points, bands at 15 k-points): 13 s on 4 vCPUs (AMD EPYC).", "r²SCAN+SOC single point with band energies, 3 runs (22 atoms, 36 k-points): from 19 s (bands at 36 k-points) to 66 s (bands at 153 k-points) on 16 vCPUs (AMD EPYC), summing to 1.9 min.", "BoltzTraP2, band interpolation and Boltzmann transport (22 atoms, 14 bands, 195 irreducible k-points): 10 s on 4 vCPUs (AMD EPYC).", "BoltzTraP2, band interpolation and search for valleys (22 atoms, 14 bands, 195 irreducible k-points): 5 s on 4 vCPUs (AMD EPYC).", "Together these used 40 vCPU-minutes."]}}